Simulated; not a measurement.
{"formula": "LaIrCuAl5", "space_group": "Imm2", "property": "electric field gradients and quadrupole couplings", "method": {"name": "r²SCAN", "program": "dft", "known_error": "These runs use's own PAW data, which differ from the ground state's."}, "notes": ["The gradients are for atoms at rest. Vzz is the tensor's principal value of largest size. A coupling is the size of eQVzz/h, for the isotope's tabulated quadrupole moment Q (Stone, IAEA, INDC(NDS)-0833, 2021). A site's number counts its element's sites in the structure's order.", "Spin–orbit coupling is left out, which can move the gradients at and beside Ir. In our tests it moved some heavy elements' by next to nothing, and Bi's in Bi₂Se₃ by over half.", "At La, Cu, Al1, Al2 and Al3, a coarser mesh of k-points may change the gradient by up to a quarter, or by 0.04 × 10²¹ V/m² where it is small."], "caution": "Some of these results are doubtful; see the notes after them.", "values": {"sites": {"La": {"Vzz_1e21_V_per_m2": 14.2, "asymmetry": 0.01, "isotope": "139La", "quadrupole_coupling_size_MHz": 70.8, "highest_NQR_line_MHz": 15.2}, "Ir": {"Vzz_1e21_V_per_m2": -2.25, "asymmetry": 0.43, "Vzz_axis": "along c (towards a neighbouring Al)", "isotope": "191Ir", "quadrupole_coupling_size_MHz": 44.5, "highest_NQR_line_MHz": 22.9}, "Cu": {"Vzz_1e21_V_per_m2": 1.1, "asymmetry": 0.83, "isotope": "63Cu", "quadrupole_coupling_size_MHz": 5.83, "highest_NQR_line_MHz": 3.23}, "Al1": {"Vzz_1e21_V_per_m2": -4.89, "asymmetry": 0.03, "isotope": "27Al", "quadrupole_coupling_size_MHz": 17.3, "highest_NQR_line_MHz": 5.19}, "Al2": {"Vzz_1e21_V_per_m2": 2.78, "asymmetry": 0.22, "isotope": "27Al", "quadrupole_coupling_size_MHz": 9.87, "highest_NQR_line_MHz": 2.93}, "Al3": {"Vzz_1e21_V_per_m2": -2.38, "asymmetry": 0.1, "isotope": "27Al", "quadrupole_coupling_size_MHz": 8.44, "highest_NQR_line_MHz": 2.53}}}, "structure": {"cell": {"a": 4.076, "b": 7.175, "c": 9.867}, "sites": [["La", "2a", 0, 0, 0], ["Ir", "2b", 0, 0.5, 0.2294], ["Cu", "2b", 0, 0.5, 0.7503], ["Al", "2b", 0, 0.5, 0.9878], ["Al", "4d", 0, 0.1867, 0.6525], ["Al", "4d", 0, 0.1897, 0.3407]], "relaxed_in": "r²SCAN", "starting_structure": "a calculated one from the Open Quantum Materials Database"}, "ground_state": {"method": "r²SCAN", "program": "dft", "energy_above_hull_meV_per_atom": 25, "magnetic_order": "none"}, "notes_on_the_results": {"notes": ["By Löwdin's projections in the DFT code, Ir's d orbitals hold 8.26 electrons, and dxy + dx²−y² − (dxz + dyz)/2 − dz² is −0.01, with z along the axis of Vzz. These counts move charge from anions to cations, so they compare only between sites with like neighbours, and to about 0.03 electron. A positive imbalance makes Vzz more positive, but uneven p orbitals, which aren't counted, often outweigh it.", "The gradient at Ir is less sure than the known error says.", "Where the asymmetry is near 1, Vzz's sign and axis say little."]}, "run_times": {"this_property": ["r²SCAN single point with electric field gradients (8 atoms, 2,880 k-points): 92 s on 4 vCPUs (Intel Xeon).", "r²SCAN single point with electric field gradients on a coarser k-mesh as a check (8 atoms, 1,536 k-points): 73 s on 4 vCPUs (Intel Xeon).", "r²SCAN single point (8 atoms, 640 k-points): 32 s on 4 vCPUs (AMD EPYC).", "Together these used 13 vCPU-minutes."]}}